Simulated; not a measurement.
{"formula": "CuGeSiP3", "space_group": "Cm", "property": "thermal expansion", "method": {"name": "the quasi-harmonic approximation to first order (Grüneisen's relation), by finite displacements in r²SCAN", "program": "The DFT code for the forces and stresses, with our own scripts for the phonons and their sums", "known_error": "In our test of r²SCAN on 24 metals, mostly elements, the mean coefficient near 300 K was typically 10% from the measured one, and nine in ten were within 27%, while along an axis r²SCAN and PBEsol differed by up to 7 × 10⁻⁶/K in seven metals, and by 17 in a layered one."}, "notes": ["The phonons are frozen waves at 7 special wavevectors, in supercells of up to 24 atoms, with the crystal pulled and pushed by up to 0.8%.", "The modes and the stiffness are kept as at 0 K, so above 300 K a real crystal's coefficient usually rises further than these do.", "The full quasi-harmonic approximation, which lets the crystal soften as it swells and here, as a simplification, takes each frequency as a straight line in the strain, is no surer than the first order.", "The listed modes are at the volume of 0 K, and their Grüneisen parameters are for pressure from all sides. A single mode's is less sure than a group's, above all at a low frequency.", "In a metal the axes are much less sure than their mean.", "Left out are defects, melting and other changes of phase, and any anharmonicity beyond the modes' shift with strain.", "A mean coefficient is over the directions, and at one temperature unless a range is named. The bulk moduli are Reuss's bound. Those at 0 and 300 K are the static lattice's at those temperatures' volumes, so they have only the softening that comes from swelling. The modes are grouped by frequency, and their Grüneisen parameters are weighted by heat capacity. Those, the thermal pressures and any compliances are at the volume of 0 K with zero-point motion, and the mean coefficient is the thermal pressure over three times the modulus there.", "Wavevectors q are in the reciprocal axes of the conventional cell."], "caution": "The crystal's structure or ground state is in some doubt; see the notes after the results.", "values": {"mean_linear_expansion_at_300_K_1e-6_per_K": 6.2, "expansion_by_axis_at_300_K_1e-6_per_K": {"a": 6.3, "b": 5.0, "c": 7.4}, "principal_expansions_at_300_K_1e-6_per_K": [5.0, 6.1, 7.4], "mean_linear_expansion_by_temperature_1e-6_per_K": {"100 K": 1.8, "200 K": 4.8, "300 K": 6.2, "400 K": 6.8, "500 K": 7.1, "700 K": 7.4, "1000 K": 7.5, "1300 K": 7.6}, "mean_linear_expansion_from_300_to_1000_K_1e-6_per_K": 7.2, "fully_quasi_harmonic_expansion_at_300_K_1e-6_per_K": 6.3, "mean_gruneisen_parameter_at_300_K": 0.92, "mean_frequency_by_third_of_the_modes_cm-1": {"lowest": 119, "middle": 282, "highest": 417}, "gruneisen_parameter_by_third_of_the_modes": {"lowest": 0.2, "middle": 1.4, "highest": 1.4}, "part_of_mean_expansion_by_third_of_the_modes_1e-6_per_K": {"lowest": 0.5, "middle": 3.1, "highest": 2.6}, "thermal_pressure_at_300_K_MPa_per_K": 1.8, "zero_point_swelling_percent_of_volume": 0.56, "volume_at_300_K_Å3_per_atom": 18.62, "density_at_300_K_g_per_cm3": 3.82, "static_bulk_modulus_GPa": 97, "bulk_modulus_at_0_K_GPa": 95, "bulk_modulus_at_300_K_GPa": 94, "heat_capacity_at_constant_pressure_at_300_K_J_per_K_mol_atoms": 21.4, "specific_heat_at_300_K_J_per_g_K": 0.499, "calculated_wavevectors": [{"at": "q = (0, 0, 1/4)", "percent_of_zone": 12.5, "modes_as_cm-1_and_gruneisen_parameter": [[62, 0.4], [66, 0.4], [92, -0.9], [105, 1.2], [136, -0.5], [140, 0.7], [150, 0.7], [228, 1.34], [248, 1.39], [323, 1.84], [325, 1.58], [352, 1.42], [357, 1.32], [377, 1.3], [388, 1.35], [424, 1.61], [471, 1.28], [502, 1.2]]}, {"at": "q = (1, 0, −1/4)", "percent_of_zone": 12.5, "modes_as_cm-1_and_gruneisen_parameter": [[70, -0.4], [80, -0.1], [87, -0.5], [109, 0.1], [126, 0.2], [130, -0.6], [168, 1.4], [223, 1.39], [249, 1.41], [323, 1.84], [325, 1.7], [353, 1.41], [355, 1.43], [382, 1.29], [395, 1.2], [426, 1.61], [473, 1.21], [504, 1.2]]}, {"at": "q = (1/4, 1/4, 1/4)", "percent_of_zone": 12.5, "modes_as_cm-1_and_gruneisen_parameter": [[90, 0.1], [104, 0.1], [118, 0.3], [130, 0.2], [147, 0.5], [160, 0.9], [200, 0.7], [235, 1.2], [247, 1.4], [322, 1.65], [333, 1.65], [343, 1.52], [365, 1.37], [371, 1.44], [383, 1.31], [434, 1.54], [456, 1.38], [494, 1.24]]}, {"at": "q = (1/4, 1/4, −1/4)", "percent_of_zone": 12.5, "modes_as_cm-1_and_gruneisen_parameter": [[74, -0.2], [75, -0.2], [117, 0.1], [131, 0.1], [157, 0.7], [163, 0.9], [204, 0.66], [241, 1.37], [247, 1.27], [323, 1.61], [337, 1.62], [341, 1.51], [362, 1.41], [371, 1.39], [379, 1.37], [436, 1.52], [457, 1.36], [492, 1.25]]}, {"at": "q = (3/4, 1/4, −1/4)", "percent_of_zone": 12.5, "modes_as_cm-1_and_gruneisen_parameter": [[91, 0.1], [107, 0.3], [115, 0.1], [130, 0.1], [149, 0.6], [155, 0.9], [204, 0.7], [234, 1.25], [247, 1.36], [321, 1.7], [334, 1.62], [341, 1.56], [368, 1.38], [373, 1.36], [380, 1.37], [435, 1.51], [453, 1.38], [496, 1.24]]}, {"at": "q = (3/4, 1/4, 1/4)", "percent_of_zone": 12.5, "modes_as_cm-1_and_gruneisen_parameter": [[105, 0.1], [111, 0.1], [119, 0.2], [124, 0.2], [135, 0.3], [162, 0.9], [209, 1.0], [225, 1.19], [249, 1.29], [323, 1.72], [330, 1.67], [341, 1.55], [368, 1.41], [371, 1.4], [386, 1.29], [434, 1.52], [457, 1.36], [496, 1.22]]}, {"at": "q = (1/2, 1/2, −1/4)", "percent_of_zone": 25.0, "modes_as_cm-1_and_gruneisen_parameter": [[102, -0.3], [109, 0.0], [121, 0.2], [133, 0.2], [154, 0.3], [166, 0.4], [227, 1.14], [245, 1.14], [272, 1.31], [330, 1.69], [338, 1.51], [350, 1.5], [358, 1.44], [376, 1.39], [383, 1.36], [408, 1.64], [452, 1.48], [490, 1.26]]}]}, "structure": {"cell": {"a": 12.36, "b": 3.73, "c": 5.319, "beta": 115.37}, "sites": [["Cu", "2a", 0, 0, 0], ["Ge", "2a", 0.3354, 0, 0.3246], ["Si", "2a", 0.6616, 0, 0.6485], ["P", "2a", 0.1611, 0, 0.9029], ["P", "2a", 0.5031, 0, 0.2412], ["P", "2a", 0.8335, 0, 0.5943]], "relaxed_in": "r²SCAN", "starting_structure": "a calculated one from the Open Quantum Materials Database"}, "ground_state": {"method": "r²SCAN", "program": "dft", "energy_above_hull_meV_per_atom": 7, "magnetic_order": "none"}, "notes_on_the_results": {"notes": ["As a check, a set that samples the zone more coarsely (4 special wavevectors, in supercells of up to 12 atoms) gives a mean coefficient of 5.8 × 10⁻⁶/K and a mean Grüneisen parameter of 0.87, both at 300 K. In one direction the two sets' coefficients differ by up to 0.8 × 10⁻⁶/K. Both sets were chosen by the learned potentials PET-OMAD and PET-MAD, which give 4.2 and 6.5 × 10⁻⁶/K for the mean coefficient at 300 K, on structures that the potentials relaxed and DFT didn't.", "In the coarser set of wavevectors, the Grüneisen parameters of the groups of modes differ by up to 0.12, and their mean frequencies by up to 1%.", "Modes with a negative Grüneisen parameter cancel 3% of what the rest adds to the mean coefficient. In the coarser set that share is 8%.", "In so low a symmetry the expansion's principal directions needn't be the cell's axes. That of the lowest coefficient lies at 90° to a, 0° to b and 90° to c, and that of the highest at 63° to a, 90° to b and 1° to c. At the rate that holds at 300 K, β changes by +0.03° for each 1000 K.", "In DFT the crystal has no imaginary mode at the wavevectors that were calculated for these numbers, near the volume that zero-point motion gives it. The electrons are smeared by 0.25 eV, which can hide an instability that comes from states near the Fermi level. The crystal is stable throughout the zone in the learned potentials PET-OMAD, PET-MAD and PET-OMat, on structures that the potentials relaxed and DFT didn't.", "A separate calculation of its harmonic spectrum, by frozen waves, found no imaginary mode at its own wavevectors.", "The remaining notes are on the crystal's structure and ground state.", "The ground state's bands, in r²SCAN, touch or overlap only slightly, and that functional can close a real gap."]}, "run_times": {"this_property": ["The learned potential PET-OMAD, relaxation, and quasi-harmonic phonons in supercells (6-atom unit cell): 69 s on 4 vCPUs (Intel Xeon).", "The learned potential PET-MAD, relaxation, and quasi-harmonic phonons in supercells (6-atom unit cell): 1.7 min on 4 vCPUs (Intel Xeon).", "The learned potential PET-OMat, relaxation, and quasi-harmonic phonons in supercells (6-atom unit cell): 90 s on 4 vCPUs (Intel Xeon).", "r²SCAN single point, 1444 runs: from 6 s (12 atoms, 140 k-points) to 64 s (24 atoms, 72 k-points) on 16 vCPUs, summing to 7.1 h.", "Together these used 113 vCPU-hours."]}}